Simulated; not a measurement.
{"material": "amorphous SiO₂/largely crystalline HfO₂ with an oxide layer of 75% Sr and 25% Sn", "family": "dipole layers between amorphous silica and largely crystalline hafnia", "design": {"dopant": "Sr", "codopant": "Sn", "share": 25}, "added_cations_1e14_per_cm2": {"Sn": 1.81, "Sr": 5.44}, "method": "Learned potentials made this structure. NEP89 quenched the two films, and PET-MAD relaxed them, and then, with every mass set to 25 u, melted the middle of the stack at 5000 K, held it at 3200 K for 4.5 ps, cooled it to 1400 K in 9 ps and then to 100 K, and relaxed it. r²SCAN at 500 eV (PAW, Γ point, dipole correction) then relaxed it for up to 12 steps, towards 0.12 eV/Å. Atoms tagged 0 stayed where the potentials put them, and those tagged 2 moved as one body. The undoped stacks' and crystalline oxides' values were calculated beforehand in the DFT code, with the same PAW files. A threshold shift is the vacuum step of a blank, which is the same stack with a layer of HfO₂, less this stack's.", "check_against_measurements": "This method missed its check: for six elements, differences between mean shifts were 0.32 V off, where 0.25 was allowed and predicting no change gives 0.44. That supports a large change's direction, and not its size. The other quantities are unchecked. No measured shift was compared for Sn. Measured with Sr alone, in other stacks: the most negative of five caps of unknown dose (Kirsch et al., Applied Physics Letters, 2008), whose shifts were 0.25 to 0.6 V in size (Sivasubramani et al., VLSI Symposium 2007).", "limits": "There is no silicon channel, gate metal or fixed charge, and the layer was put at the interface by hand. The potentials have no explicit long-range electrostatics. PET-MAD's energies favour large dipoles more than r²SCAN's do, so it probably exaggerates differences between layers. The slab's free faces can set its gap. The melt's height is fixed by an assumed volume for each oxide, which the added thickness mostly repeats.", "note": "This is one small glass. Its step scatters from glass to glass by 0.6 to 1.2 V, depending on the layer, so only the mean of many is a prediction. A state's shares are as the DFT code divides it among the atoms, and another division would give other shares.", "zero_of_the_shifts": "The blank only adds HfO₂ to HfO₂, which should shift nothing, yet its vacuum step lies 0.26 ± 0.05 V from that of the stack with no layer, for an unknown cause. So the zero of these shifts is unsure by about that much, and those from the blank were mostly more negative than the measured ones.", "threshold_shift_of_all_cells_V": {"mean": -0.89, "standard_error": 0.088, "cells": 121, "mean_from_the_stack_with_no_layer": -0.623}, "r2SCAN": {"vacuum_step_hafnia_less_silica_eV": -1.588, "slab_gap_eV": 3.593, "highest_filled_state_shares": {"O": 0.94, "Si": 0.04, "Hf": 0.0, "Sr": 0.02, "Sn": 0.0}, "lowest_empty_state_shares": {"O": 0.57, "Si": 0.04, "Hf": 0.09, "Sr": 0.2, "Sn": 0.09}, "threshold_shift_V": 0.417, "largest_force_left_eV_per_angstrom": 0.044, "dopants": {"Sn": {"effective_coordination_number": 5.14, "oxygen_bond_angstrom": 2.034, "share_of_its_oxygens_on_Si": 0.4, "share_of_its_oxygens_on_Hf": 0.4}, "Sr": {"effective_coordination_number": 4.56, "oxygen_bond_angstrom": 2.475, "share_of_its_oxygens_on_Si": 0.33, "share_of_its_oxygens_on_Hf": 0.59}}, "Si_O_Si_bridges": 43, "oxygens_on_one_Si": 10, "O_O_bonds": 0}, "structure_from_the_learned_potentials": {"cell_angstrom": [10.5, 10.5, 29.0], "elements": "O O O O O Si Si O O O O O O O Si O O Si O O O Si Si Si Si O O Si O O O Si O Si O O O O O O O Si O O O Si O Si O O Si Si O O Si O Si O O Si Si O O O Si O Si O O Si O Si Hf Hf Hf Hf Hf O O O O Hf O O Hf O Hf Hf Hf O O O O Hf O Hf O O O O O O O O O O O O O O O Hf Hf O Hf O Hf O O O Hf O Hf O O O O Hf O Hf O Hf Hf Hf O O O O O O O O O Hf Sr O O O O O Sr Sr Sr Sn O Sr O O O Sr Sn O", "tags": "111011110011111000011110100010110000011011011000010000010010110001100001212121212122212122111222111222212211211212212212111122111111212212212211111111111111111111", "positions_angstrom": [[0.91, 9.727, 12.206], [2.519, 8.175, 10.835], [1.234, 6.771, 15.237], [6.349, 4.383, 5.757], [6.936, 8.998, 9.276], [1.887, 8.429, 12.342], [0.489, 6.161, 13.911], [5.494, 6.091, 11.956], [3.03, 7.819, 6.109], [0.044, 4.913, 8.488], [0.018, 0.343, 9.909], [7.69, 2.454, 12.014], [7.521, 7.584, 11.394], [6.51, 2.988, 9.806], [0.597, 0.638, 11.384], [4.617, 9.996, 6.278], [5.6, 1.878, 5.763], [1.66, 4.864, 8.544], [2.139, 3.711, 7.512], [2.204, 4.634, 9.992], [7.689, 4.969, 11.093], [7.029, 1.124, 15.341], [2.511, 9.05, 9.418], [7.954, 4.515, 6.021], [6.65, 6.219, 10.89], [3.749, 8.804, 8.458], [10.024, 2.492, 7.443], [2.183, 3.877, 5.891], [4.21, 0.406, 12.119], [4.959, 3.397, 7.837], [0.246, 2.313, 15.016], [7.751, 3.406, 10.696], [3.728, 3.622, 5.461], [8.817, 10.15, 6.157], [9.662, 0.844, 5.426], [1.021, 2.878, 5.295], [1.15, 9.013, 8.456], [5.731, 9.065, 14.216], [6.376, 6.464, 9.312], [2.187, 6.271, 7.949], [0.964, 4.638, 13.68], [3.314, 1.104, 10.992], [5.723, 0.973, 8.236], [9.387, 8.601, 9.978], [2.72, 0.054, 9.913], [6.803, 7.678, 8.308], [1.872, 5.429, 5.482], [10.202, 9.527, 8.94], [5.679, 7.827, 7.139], [8.061, 0.84, 14.042], [5.149, 3.364, 6.209], [10.038, 2.383, 5.815], [9.385, 9.998, 7.659], [8.171, 4.303, 7.637], [5.798, 0.552, 6.654], [4.129, 2.184, 10.115], [9.48, 3.697, 8.385], [8.848, 3.365, 5.275], [9.913, 1.192, 12.339], [4.233, 8.568, 6.944], [7.911, 8.933, 10.573], [9.103, 3.13, 9.855], [7.244, 10.468, 6.274], [8.555, 5.945, 5.505], [9.135, 7.288, 6.224], [1.853, 1.666, 11.553], [5.291, 2.348, 9.001], [8.223, 7.359, 7.583], [0.26, 7.228, 6.402], [1.817, 6.752, 6.437], [8.934, 8.699, 5.423], [8.306, 1.033, 12.451], [0.868, 1.285, 23.289], [5.188, 4.908, 19.596], [3.462, 3.035, 22.204], [7.842, 9.994, 18.246], [8.711, 6.535, 22.181], [3.622, 3.192, 20.087], [2.346, 4.783, 21.908], [6.24, 6.691, 19.443], [7.591, 4.786, 21.896], [7.558, 2.866, 18.318], [4.833, 3.039, 23.677], [7.275, 10.029, 23.714], [6.127, 1.283, 23.3], [6.007, 8.937, 18.185], [3.463, 6.536, 22.201], [2.645, 7.992, 15.816], [8.709, 10.034, 22.18], [2.02, 3.032, 23.725], [7.449, 2.491, 16.154], [9.045, 4.628, 17.82], [3.665, 3.764, 13.802], [6.128, 4.784, 23.297], [10.078, 3.034, 23.656], [0.872, 4.782, 23.291], [4.373, 7.018, 15.808], [6.459, 1.077, 18.524], [1.26, 5.386, 18.797], [4.872, 1.291, 21.718], [4.873, 8.285, 21.717], [7.276, 6.535, 23.712], [2.018, 6.535, 23.718], [3.943, 10.094, 19.913], [7.592, 8.284, 21.893], [10.12, 1.288, 21.699], [2.382, 3.653, 16.381], [8.843, 2.955, 20.001], [10.12, 8.289, 21.701], [4.013, 4.885, 18.058], [3.467, 1.61, 18.08], [6.129, 8.282, 23.296], [7.782, 6.408, 18.119], [7.276, 3.036, 23.714], [0.872, 8.286, 23.288], [3.749, 6.481, 20.164], [3.461, 10.038, 22.2], [4.832, 10.038, 23.672], [7.272, 10.236, 16.209], [2.017, 10.035, 23.721], [2.701, 10.236, 17.898], [9.018, 6.304, 19.917], [4.818, 1.539, 19.611], [8.768, 8.224, 17.988], [10.079, 6.536, 23.655], [4.832, 6.536, 23.677], [3.968, 9.717, 16.094], [4.674, 8.129, 19.548], [0.815, 2.844, 19.252], [2.434, 3.726, 18.314], [2.788, 8.694, 13.707], [10.14, 4.616, 19.55], [8.709, 3.036, 22.181], [10.224, 1.183, 19.592], [2.344, 1.287, 21.906], [10.12, 4.783, 21.703], [6.158, 3.108, 19.838], [2.347, 8.288, 21.907], [4.87, 4.789, 21.718], [1.393, 9.441, 16.573], [10.076, 10.04, 23.654], [7.591, 1.284, 21.902], [8.815, 10.157, 20.054], [5.732, 8.515, 16.153], [9.345, 4.035, 15.389], [5.536, 1.368, 14.811], [7.053, 6.956, 16.247], [6.572, 4.631, 17.917], [7.846, 10.236, 11.549], [2.516, 0.975, 14.467], [0.206, 0.069, 14.79], [7.202, 7.09, 13.725], [4.791, 4.479, 15.85], [2.033, 2.974, 14.52], [9.4, 6.236, 14.091], [0.406, 7.978, 19.299], [3.171, 8.25, 18.12], [9.049, 1.202, 17.957], [1.145, 10.372, 19.156], [3.165, 5.194, 11.932], [4.223, 0.014, 14.096], [1.085, 7.048, 12.629]]}, "structure_after_r2SCAN": {"cell_angstrom": [10.5, 10.5, 29.0], "elements": "O O O O O Si Si O O O O O O O Si O O Si O O O Si Si Si Si O O Si O O O Si O Si O O O O O O O Si O O O Si O Si O O Si Si O O Si O Si O O Si Si O O O Si O Si O O Si O Si Hf Hf Hf Hf Hf O O O O Hf O O Hf O Hf Hf Hf O O O O Hf O Hf O O O O O O O O O O O O O O O Hf Hf O Hf O Hf O O O Hf O Hf O O O O Hf O Hf O Hf Hf Hf O O O O O O O O O Hf Sr O O O O O Sr Sr Sr Sn O Sr O O O Sr Sn O", "tags": "111011110011111000011110100010110000011011011000010000010010110001100001212121212122212122111222111222212211211212212212111122111111212212212211111111111111111111", "positions_angstrom": [[0.837, 9.708, 12.145], [2.492, 8.173, 10.804], [1.084, 6.682, 15.101], [6.349, 4.383, 5.757], [6.925, 9.006, 9.25], [1.784, 8.39, 12.276], [0.357, 6.084, 13.761], [5.472, 6.06, 11.904], [3.03, 7.819, 6.109], [0.044, 4.913, 8.488], [-0.021, 0.363, 9.876], [7.673, 2.486, 12.019], [7.485, 7.589, 11.357], [6.494, 2.983, 9.812], [0.552, 0.638, 11.352], [4.617, 9.996, 6.278], [5.6, 1.878, 5.763], [1.66, 4.864, 8.544], [2.139, 3.711, 7.512], [2.2, 4.61, 9.985], [7.692, 4.978, 11.07], [6.88, 1.036, 15.229], [2.504, 9.056, 9.401], [7.954, 4.515, 6.021], [6.64, 6.209, 10.854], [3.749, 8.804, 8.458], [10.024, 2.492, 7.443], [2.183, 3.877, 5.891], [4.137, 0.355, 12.057], [4.959, 3.397, 7.837], [0.106, 2.278, 14.905], [7.742, 3.414, 10.681], [3.728, 3.622, 5.461], [8.817, 10.15, 6.157], [9.662, 0.844, 5.426], [1.021, 2.878, 5.295], [1.15, 9.013, 8.456], [5.572, 8.978, 14.113], [6.365, 6.451, 9.282], [2.187, 6.271, 7.949], [0.858, 4.577, 13.508], [3.266, 1.104, 10.951], [5.723, 0.973, 8.236], [9.382, 8.596, 9.974], [2.672, 0.072, 9.862], [6.803, 7.678, 8.308], [1.872, 5.429, 5.482], [10.202, 9.527, 8.94], [5.679, 7.827, 7.139], [7.962, 0.78, 13.97], [5.149, 3.364, 6.209], [10.038, 2.383, 5.815], [9.385, 9.998, 7.659], [8.171, 4.303, 7.637], [5.798, 0.552, 6.654], [4.107, 2.179, 10.096], [9.48, 3.697, 8.385], [8.848, 3.365, 5.275], [9.863, 1.181, 12.308], [4.233, 8.568, 6.944], [7.897, 8.932, 10.544], [9.094, 3.122, 9.849], [7.244, 10.468, 6.274], [8.555, 5.945, 5.505], [9.135, 7.288, 6.224], [1.807, 1.663, 11.524], [5.281, 2.345, 9.0], [8.223, 7.359, 7.583], [0.26, 7.228, 6.402], [1.817, 6.752, 6.437], [8.934, 8.699, 5.423], [8.256, 1.037, 12.4], [0.673, 1.184, 23.129], [5.0, 4.807, 19.447], [3.267, 2.934, 22.044], [7.668, 9.89, 18.106], [8.516, 6.434, 22.021], [3.429, 3.096, 19.932], [2.151, 4.683, 21.749], [6.045, 6.592, 19.293], [7.396, 4.685, 21.736], [7.371, 2.761, 18.182], [4.638, 2.938, 23.518], [7.08, 9.928, 23.554], [5.932, 1.182, 23.14], [5.831, 8.838, 18.063], [3.268, 6.436, 22.041], [2.472, 7.889, 15.747], [8.514, 9.934, 22.02], [1.824, 2.932, 23.565], [7.279, 2.407, 16.036], [8.866, 4.54, 17.664], [3.544, 3.693, 13.695], [5.933, 4.684, 23.138], [9.882, 2.934, 23.496], [0.677, 4.681, 23.131], [4.206, 6.931, 15.693], [6.281, 0.968, 18.395], [1.073, 5.296, 18.65], [4.677, 1.19, 21.559], [4.678, 8.184, 21.557], [7.081, 6.434, 23.552], [1.823, 6.434, 23.558], [3.755, 9.995, 19.749], [7.397, 8.183, 21.733], [9.925, 1.187, 21.539], [2.214, 3.588, 16.229], [8.656, 2.854, 19.847], [9.925, 8.188, 21.541], [3.837, 4.776, 17.907], [3.284, 1.52, 17.926], [5.934, 8.181, 23.136], [7.603, 6.302, 17.982], [7.081, 2.935, 23.554], [0.676, 8.185, 23.129], [3.555, 6.376, 20.005], [3.266, 9.937, 22.04], [4.637, 9.937, 23.512], [7.105, 10.143, 16.083], [1.822, 9.934, 23.562], [2.522, 10.149, 17.778], [8.829, 6.205, 19.764], [4.629, 1.443, 19.456], [8.59, 8.124, 17.832], [9.884, 6.435, 23.495], [4.637, 6.436, 23.517], [3.807, 9.627, 16.005], [4.482, 8.018, 19.402], [0.625, 2.747, 19.086], [2.247, 3.638, 18.155], [2.675, 8.618, 13.64], [9.957, 4.514, 19.39], [8.514, 2.935, 22.021], [10.039, 1.092, 19.44], [2.149, 1.186, 21.746], [9.925, 4.682, 21.543], [5.965, 3.004, 19.685], [2.152, 8.188, 21.748], [4.675, 4.689, 21.558], [1.214, 9.358, 16.452], [9.881, 9.94, 23.494], [7.396, 1.183, 21.743], [8.627, 10.058, 19.905], [5.559, 8.421, 16.036], [9.154, 3.959, 15.221], [5.396, 1.278, 14.69], [6.881, 6.851, 16.114], [6.397, 4.534, 17.789], [7.808, 10.254, 11.486], [2.372, 0.914, 14.367], [0.055, 0.033, 14.712], [7.09, 7.031, 13.66], [4.659, 4.41, 15.719], [1.891, 2.912, 14.371], [9.267, 6.134, 13.947], [0.213, 7.885, 19.15], [2.968, 8.139, 17.98], [8.876, 1.091, 17.804], [0.956, 10.281, 19.024], [3.128, 5.218, 11.915], [4.067, -0.07, 14.014], [0.943, 7.026, 12.513]]}, "run_times": ["melt and quench of 2 cells with the learned potential PET-MAD, 64 runs (162 atoms): 2,131 to 4,715 s each on 4 vCPUs (AMD EPYC, Intel Xeon).", "r²SCAN relaxation, 127 runs (162 atoms): 116 to 2,075 s each on 16 vCPUs (AMD EPYC, Intel Xeon).", "HSE06 single point, 3 runs (162 atoms): 518 to 958 s each on 16 vCPUs (AMD EPYC)."]}